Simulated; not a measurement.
{"formula": "Ca2MnSbO6", "space_group": "P2_1/m", "property": "vacancy", "of": {"defect": "Ca vacancy", "site": ["Ca", "2e", 0.5081, 0.25, 0.0388], "charge": 0}, "method": {"name": "r²SCAN+U (U = 1.7 eV on Mn) supercell, relaxed in a fixed cell", "program": "dft", "known_error": ""}, "notes": ["It is in an antiferromagnetic supercell of 80 atoms that repeats every 9.5 Å.", "In the compound the chemical potential of Ca is at most its element's, and wherever it is lower, the vacancy costs less by as much.", "Only the neutral defect was calculated, though in a crystal with a gap a charged one may cost less.", "An element's sites are numbered in the order in which the structure lists them.", "The values leave out spin–orbit coupling.", "The remaining notes are on the crystal's structure and ground state.", "A real form can lie above another if it is made at high pressure or temperature. DFT can also misrank two forms, as r²SCAN puts rutile above anatase, and hcp Co above bcc.", "In our tests on oxides, the gap in r²SCAN with a U missed measured ones by 0.5 eV on average, and was about as often too wide as too narrow.", "r²SCAN+U can choose the wrong magnetic order, or give one to a crystal that really has none."], "values": {"formation_energy_with_its_atom_put_in_its_element_eV": 8.34, "element_as": "fcc Ca (space group Fm-3m)", "change_of_net_moment_muB": 2.0}, "structure": {"cell": {"a": 5.525, "b": 7.615, "c": 5.613, "beta": 93.96}, "sites": [["Ca", "2e", 0.0205, 0.25, 0.56], ["Ca", "2e", 0.5081, 0.25, 0.0388], ["Mn", "2a", 0, 0, 0], ["Sb", "2d", 0.5, 0, 0.5], ["O", "2e", 0.6018, 0.25, 0.4625], ["O", "2e", 0.9194, 0.25, 0.9653], ["O", "4f", 0.1977, 0.0473, 0.2966], ["O", "4f", 0.32, 0.0497, 0.7787]], "relaxed_in": "r²SCAN+U (U = 1.7 eV on Mn)", "starting_structure": "a calculated one from the Materials Project"}, "ground_state": {"method": "r²SCAN+U", "program": "dft", "energy_above_hull_meV_per_atom": 14, "magnetic_order": "antiferromagnetic"}, "notes_on_the_results": {"notes": ["Of the sites that DFT relaxed, the cheapest is Ca2.", "Relaxing moves the nearest atoms: 6 O by 0.02 to 0.24 Å outwards. The only distance that shortens by 0.4 Å or more, to under 3.6 Å, is Ca–O, from 3.25 to 2.84 Å.", "The crystal's gap in r²SCAN+U is 0.98 eV, and the vacancy leaves 1.0 empty states in it, about 0.7 eV above the valence band.", "If Ca's charge in the crystal is +2, as was assumed, its vacancy leaves two holes. A U can hold them on single atoms, so relaxations were started with them on chosen atoms, and with none chosen. In the lowest, they go mainly to 2 Mn at 3.4 Å from the empty site. The moment within those atoms' spheres is 2.8 μB, against 3.4 in the crystal. Of the three starts, one ended in that state. The start on 1 Mn at 3.3 Å and 1 Mn at 3.4 Å ended with them on 1 Mn at 3.3 Å and 1 Mn at 3.4 Å, 0.12 eV higher, and with a net moment of 0.0 μB in the cell against the lowest's 2.0. The start on 1 Mn at 3.3 Å and 1 Mn at 6.4 Å ended with them on 1 Mn at 3.3 Å and 1 Mn at 6.4 Å, 0.26 eV higher, and with a net moment of 0.0 μB in the cell against the lowest's 2.0. No start put a lone hole on a single anion. Other placements may be lower.", "A learned potential (PET-OMat) gave DFT its first guesses, and found no other low minimum by pushing the atoms around this vacancy. Two further starting structures for DFT, on one of the sites, had a new bond between two of the vacancy's anions. Those gave no clearly lower form. Also relaxed: Ca1, 0.05 eV higher (its largest move is O's 0.35 Å); Ca2 from a starting structure with bonded anions, 0.12 eV higher (its largest move is O's 0.31 Å).", "The remaining notes are on the crystal's structure and ground state.", "Another structure of this formula, one from the Materials Project in space group P-1, lies 13 meV per atom below the crystal."]}, "run_times": {"this_property": ["The learned potential PET-OMat, relaxations of a supercell with a vacancy (79 atoms, 2 defect positions): 1.8 min on 16 vCPUs (AMD EPYC).", "r²SCAN+U relaxation in a fixed cell, 13 runs (12 k-points, spin-polarised): from 55 s (80 atoms, 5 steps) to 12 min (79 atoms, 15 steps) on 16 vCPUs, summing to 72 min.", "r²SCAN+U single point, 5 runs (spin-polarised): from 16 s (40 atoms, 24 k-points) to 6.7 min (79 atoms, 45 k-points) on 16 vCPUs (Intel Xeon), summing to 15 min.", "Together these used 24 vCPU-hours.", "Its runs, timed or not, include those on the perfect crystal, but not any shared ones behind its element's energy."]}}